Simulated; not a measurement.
{"formula": "Ca4GeBr5", "space_group": "C2/m", "property": "relaxed structure and formation energy", "method": {"name": "r²SCAN+rVV10", "program": "dft"}, "notes": ["A learned potential took the relaxation's first steps, and DFT finished it. No distortion of lower symmetry was looked for, except any that an order of spins or orbitals brings, so the crystal may be unstable against one.", "The hull is built from a list of measured and predicted phases of these elements, in the same method. Most of those were relaxed by a learned potential and then loosely by DFT, which in a few left the potential's cell as it was.", "The states at the Fermi level are averaged over about 0.1 eV.", "A label such as Ca1 counts that element's sites, in the structure's order.", "The formation energy is relative to fcc Ca, diamond Ge and solid Br₂.", "Our list of phases has no other structure of this formula, so none was compared.", "Without a U, r²SCAN+rVV10 can turn an insulating oxide or halide with moments into a metal.", "r²SCAN+rVV10 can give a metal moments that are too large, or that the real one lacks, and can choose the wrong order."], "values": {"formation_energy_eV_per_atom": -1.861, "energy_above_hull_meV_per_atom": 54, "cohesive_energy_eV_per_atom": 3.89, "band_gap_eV": 0.0, "states_at_fermi_level_per_eV_per_atom": 0.26, "unenhanced_sommerfeld_coefficient_mJ_per_K2_per_mol_of_atoms": 0.6, "density_g_per_cm3": 3.39, "volume_Å3_per_atom": 30.99, "magnetic_order": "ferromagnetic", "kind_of_order_is_decided_in_this_method": true, "net_moment_μB_per_formula_unit": 0.17, "dimensions_of_bonding": 3, "is_polar": false, "nearest_neighbours_Å": {"Ca–Br": 2.87, "Ca–Ge": 2.93}, "neighbours": {"Ca1": "5 Br (2 at 2.87, 1 at 2.96 and 2 at 2.98 Å) and 1 Ge at 2.93 Å", "Ca2": "4 Br (1 at 2.94, 2 at 2.97 and 1 at 3.08 Å) and 2 Ge at 2.96 Å [CaBr₄, with angles of 85, 89, 93 and 178°]", "Ge": "6 Ca (2 at 2.93 and 4 at 2.96 Å) [octahedron, angles 85 to 95°]", "Br1": "4 Ca at 2.97 Å", "Br2": "4 Ca (1 at 2.96, 2 at 2.98 and 1 at 3.08 Å)", "Br3": "3 Ca (2 at 2.87 and 1 at 2.94 Å)"}, "lowest_mixture_of_other_formulas": [{"formula": "Ca4GeBr4", "space_group": "C2/m", "share_of_atoms": 0.45, "formation_energy_eV_per_atom": -1.787, "structure_is_by_analogy": true}, {"formula": "CaBr2", "space_group": "R-3m", "share_of_atoms": 0.45, "formation_energy_eV_per_atom": -2.298, "structure_is_from": "Alexandria"}, {"formula": "CaGe", "space_group": "Cmcm", "share_of_atoms": 0.1, "formation_energy_eV_per_atom": -0.772, "structure_is_from": "the Materials Project"}], "energy_above_that_mixture_meV_per_atom": 54}, "structure": {"cell": {"a": 18.41, "b": 4.015, "c": 8.721, "beta": 105.97}, "sites": [["Ca", "4i", 0.1658, 0, 0.104], ["Ca", "4i", 0.4949, 0, 0.7477], ["Ge", "2a", 0, 0, 0], ["Br", "2c", 0, 0, 0.5], ["Br", "4i", 0.3311, 0, 0.1471], ["Br", "4i", 0.3287, 0, 0.658]], "relaxed_in": "r²SCAN+rVV10", "before_relaxation": {"source": "a calculated one from the Alexandria database", "space_group": "C2/m", "cell": {"a": 18.685, "b": 4.082, "c": 8.918, "beta": 104.65}, "sites": [["Ca", "4i", 0.1636, 0, 0.1], ["Ca", "4i", 0.4964, 0, 0.7507], ["Ge", "2a", 0, 0, 0], ["Br", "2c", 0, 0, 0.5], ["Br", "4i", 0.3299, 0, 0.1416], ["Br", "4i", 0.3324, 0, 0.6689]]}}, "notes_on_the_results": {"notes": ["Through its 5 Br, Ca1 shares edges with 4 Ca, and corners with 5 Ca (Ca–Br–Ca 89 to 170°). Through its 4 Br, Ca2 shares an edge with 1 Ca, and corners with 9 Ca (Ca–Br–Ca 85 to 180°). That count leaves out Ge.", "The CaBr₂ in the mixture lies 7 meV per atom below a measured form, which is in space group Pnnm (COD 4031227).", "Its electrons could fill whole bands, but these overlap the next by at least 1.56 eV."], "on_the_method": {"known_error": "On compounds with a large volume per atom in our tests, it missed measured formation enthalpies by 0.06 eV per atom and volumes by 1.7% on average. Its competing phases and elements may have used any of our builds. Put on one zero, their energies agreed within 0.13 meV per atom in nine of ten, but about one magnetic run in fifty ended in another state."}}, "run_times": {"relaxation_and_ground_state": ["The learned potential PET-MAD, first guess at the structure, which DFT may not use (10 atoms): 18 s on 4 vCPUs (AMD EPYC).", "r²SCAN+rVV10 single point, 4 runs (10 atoms): from 14 s (80 k-points, light settings) to 25 s (36 k-points, spin-polarised) on 4 vCPUs (Intel Xeon), summing to 68 s.", "r²SCAN+rVV10 single point, 11 runs: from 6 s (10 atoms, 80 k-points, spin-polarised, light settings) to 2.4 min (20 atoms, 144 k-points, spin-polarised) on 16 vCPUs, summing to 6.0 min.", "r²SCAN+rVV10 relaxation, 3 runs (10 atoms): from 18 s (135 k-points, 5 steps) to 46 s (288 k-points, spin-polarised, 4 steps) on 16 vCPUs (Intel Xeon), summing to 87 s.", "r²SCAN+rVV10 single point (20 atoms, 80 k-points, spin-polarised): 9.6 min on 16 vCPUs (Intel Xeon).", "r²SCAN+rVV10 relaxation (20 atoms, 80 k-points, spin-polarised, 14 steps): 27 min on 32 vCPUs (Intel Xeon).", "r²SCAN+rVV10 single point with band energies (10 atoms, 288 k-points, bands at 225 k-points, spin-polarised): 14 s on 16 vCPUs (AMD EPYC).", "Together these used 19 vCPU-hours."]}}